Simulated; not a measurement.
{"formula": "Cu3Sn", "space_group": "Cmcm", "property": "surface energy and work function", "of": {"face": "(0 1 0)", "terminations": ["Sn, with Cu at 0.19 Å, 2 Cu at 0.88 Å, 2 Cu at 2.38 Å, Cu at 3.08 Å, Sn at 3.27 Å, Sn at 4.82 Å and Cu at 4.97 Å beneath it as cut", "Sn, with Cu at 0.15 Å, 2 Cu at 0.87 Å, 2 Cu at 2.36 Å and Cu at 3.03 Å beneath it as cut"]}, "method": {"name": "r²SCAN on a slab", "program": "dft", "known_error": "In our r²SCAN tests, work functions were 0.2 eV too low on average and up to 0.7 (37 faces of 16 crystals), and five elements' mean surface energies within 21% of measurement; compounds' are untested."}, "notes": ["The surface stress is rough: in our test on one face of a metal, it went from 0.8 to 1.9 N/m with the mesh and the thickness.", "The cut breaks 34.2 Cu–Sn (2.73 to 2.76 Å) and 17.1 Cu–Cu (2.96 Å) bonds per nm², for the two new faces together.", "The slab's two sides differ, so its energy and stress are their means, and any pair of numbers is in the order of the terminations.", "The slab is bare and stoichiometric. A learned potential (PET-OMat) chose its cut and starting positions, from which r²SCAN relaxed it, with its middle held. A reconstruction may have been missed, and no other thickness was tried.", "The values leave out spin–orbit coupling.", "The remaining notes are on the crystal's structure and ground state.", "r²SCAN puts grey tin, the reference for Sn, about 0.1 eV per atom too far below white tin, the metal (against the real difference in Mehl et al., arXiv:2010.07168). So a metal's formation energy can be about 0.1 eV too high for each Sn atom, as our fit to measured intermetallics also finds, with a wide scatter. That changes its energy above the hull only where elemental Sn is a competing phase."], "structure": {"cell": {"a": 5.465, "b": 38.391, "c": 4.28}, "sites": [["Cu", "4c", 0, 0.0376, 0.25], ["Cu", "4c", 0, 0.1617, 0.25], ["Cu", "4c", 0, 0.2872, 0.25], ["Cu", "4c", 0, 0.4131, 0.25], ["Cu", "8g", 0.2373, 0.9805, 0.25], ["Cu", "8g", 0.2441, 0.6055, 0.25], ["Cu", "8g", 0.2463, 0.7307, 0.25], ["Cu", "8g", 0.2484, 0.8557, 0.25], ["Sn", "4c", 0, 0.5426, 0.25], ["Sn", "4c", 0, 0.6681, 0.25], ["Sn", "4c", 0, 0.793, 0.25], ["Sn", "4c", 0, 0.9171, 0.25]], "relaxed_in": "r²SCAN", "starting_structure": "a measured one from the Crystallography Open Database", "slab": {"atoms": 32, "thickness_A": 19.2, "surface_cell": {"a": 4.28, "b": 5.47, "gamma": 90.0}}}, "values": {"mean_surface_energy_J_per_m2": 0.92, "work_function_eV": [4.51, 4.57], "mean_tensile_surface_stress_averaged_over_directions_N_per_m": 2.5, "outer_atoms_move_out_from_slab_middle_A": [{"Sn": 0.06}, {"Sn": 0.11}]}, "ground_state": {"method": "r²SCAN", "program": "dft", "energy_above_hull_meV_per_atom": 30, "magnetic_order": "none"}, "notes_on_the_results": {"notes": ["Another cut of this face gives 0.91 J/m², as the mean of its two sides."]}, "run_times": {"this_property": ["The learned potential PET-OMat, first guess at the structure, which DFT may not use (32 atoms): 18 s on 4 vCPUs (AMD EPYC).", "The learned potential PET-OMat, screening and relaxations of candidate slabs, 3 runs (at most 112 atoms): from 93 s (1 face) to 4.1 min (9 faces) on 16 vCPUs, summing to 7.4 min.", "r²SCAN relaxation in a fixed cell, 7 runs (cell with vacuum): from 41 s (32 atoms, 63 k-points, 4 steps) to 5.7 min (96 atoms, 18 k-points, 4 steps) on 16 vCPUs (AMD EPYC), summing to 21 min.", "r²SCAN single point, 9 runs: from 60 s (32 atoms, 130 k-points, cell with vacuum) to 5.5 min (96 atoms, 39 k-points, cell with vacuum) on 16 vCPUs (AMD EPYC), summing to 24 min.", "r²SCAN single point (32 atoms, 520 k-points): 5 s on one H100 GPU.", "Together these used 14 vCPU-hours and 5 s of an H100.", "These runs were for 7 cuts of its faces together."]}}